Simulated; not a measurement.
{"formula": "CaSn(CO3)2", "space_group": "R-3", "property": "spin–orbit splittings at the band edges", "method": {"name": "r²SCAN with spin–orbit coupling", "program": "dft", "known_error": "In our tests on 11 semiconductors with no atom heavier than tellurium, r²SCAN's split-off energies were typically 5% under the measured ones (in Carrier and Wei, arXiv:cond-mat/0403409), while its gaps are usually too narrow, and its spin splittings have had only one test against measurement (Sakano et al., arXiv:1205.3005)."}, "notes": ["The bands, and so the gap, were made self-consistent with spin–orbit coupling, with no atom moved.", "The crystal has an inversion, which with time reversal keeps every level twofold, so no band's spins are split.", "Coordinates of k are in the reciprocal axes of the conventional cell.", "The remaining notes are on the crystal's structure and ground state.", "The gap in r²SCAN is typically 20 to 30% too narrow, by our tests."], "structure": {"cell": {"a": 5.108, "c": 17.47}, "sites": [["Ca", "3a", 0, 0, 0], ["Sn", "3b", 0, 0, 0.5], ["C", "6c", 0, 0, 0.2528], ["O", "18f", 0.0253, 0.2637, 0.7474]], "relaxed_in": "r²SCAN", "starting_structure": "a calculated one from the Alexandria database"}, "values": {"r²SCAN_gap_without_the_coupling_eV": 3.97, "r²SCAN_gap_with_the_coupling_eV": 3.92, "valence_top_at": "near k = (0.25, 0.19, 0.75)", "conduction_bottom_at": "zone-boundary point k = (0.5, 0, 0.5)", "valence_spin_splitting_meV": 0, "valence_spin_splitting_coefficient_α_eV_Å": 0, "conduction_spin_splitting_meV": 0, "conduction_spin_splitting_coefficient_α_eV_Å": 0}, "ground_state": {"method": "r²SCAN", "program": "dft", "energy_above_hull_meV_per_atom": 112, "magnetic_order": "none"}, "notes_on_the_results": {"notes": ["Without the coupling, neither edge is a threefold level that lies clear of the other bands, so no split-off energy is given."]}, "run_times": {"this_property": ["r²SCAN+SOC single point with band energies (10 atoms, 81 k-points, with a search for the band edges over many further k-points): 8 s on 16 vCPUs (AMD EPYC)."]}}